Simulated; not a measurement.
{"formula": "Sr7Zr(BO3)6", "space_group": "R-3", "property": "thermal expansion", "method": {"name": "the quasi-harmonic approximation to first order (Grüneisen's relation), by finite displacements in r²SCAN", "program": "The DFT code for the forces and stresses, with our own scripts for the phonons and their sums", "known_error": "In our test of r²SCAN on 31 insulators without moments, mostly simple and all bonded in three dimensions, the mean coefficient near 300 K was typically 9% from the measured one, and nine in ten were within 20%, while the seven whose axes were compared, all uniaxial, were typically 1 × 10⁻⁶/K off along an axis and 4 at worst, which a crystal that expands more may exceed."}, "notes": ["The phonons are frozen waves at one special wavevector, in a supercell of 64 atoms, with the crystal pulled and pushed by up to 0.8%.", "The modes and the stiffness are kept as at 0 K, so above 300 K a real crystal's coefficient usually rises further than these do.", "The full quasi-harmonic approximation, which lets the crystal soften as it swells and here, as a simplification, takes each frequency as a straight line in the strain, tends to overshoot in insulators.", "The listed modes are at the volume of 0 K, and their Grüneisen parameters are for pressure from all sides. A single mode's is less sure than a group's, above all at a low frequency.", "Left out are defects, melting and other changes of phase, and any anharmonicity beyond the modes' shift with strain.", "A mean coefficient is over the directions, and at one temperature unless a range is named. The bulk moduli are Reuss's bound. Those at 0 and 300 K are the static lattice's at those temperatures' volumes, so they have only the softening that comes from swelling. The modes are grouped by frequency, and their Grüneisen parameters are weighted by heat capacity. Those, the thermal pressures and any compliances are at the volume of 0 K with zero-point motion, and the mean coefficient is the thermal pressure over three times the modulus there.", "Wavevectors q are in the reciprocal axes of the conventional cell.", "The remaining notes are on the crystal's structure and ground state.", "The gap in r²SCAN is typically 20 to 30% too narrow, by our tests."], "caution": "Some of these results are doubtful; see the notes after them.", "values": {"mean_linear_expansion_at_300_K_1e-6_per_K": 7.3, "expansion_by_axis_at_300_K_1e-6_per_K": {"a": 14.2, "b": 14.2, "c": -6.3}, "thermal_pressure_by_axis_at_300_K_MPa_per_K": {"a": 1.5, "b": 1.5, "c": 0.08}, "compliances_at_0_K_per_TPa": null, "mean_linear_expansion_by_temperature_1e-6_per_K": {"100 K": null, "200 K": 6.2, "300 K": 7.3, "400 K": 8.0, "500 K": 8.4, "700 K": 8.8, "1000 K": 9.2, "1300 K": null}, "mean_linear_expansion_from_300_to_1000_K_1e-6_per_K": 8.6, "fully_quasi_harmonic_expansion_at_300_K_1e-6_per_K": 7.3, "mean_gruneisen_parameter_at_300_K": 0.53, "mean_frequency_by_third_of_the_modes_cm-1": {"lowest": 123, "middle": 308, "highest": 947}, "gruneisen_parameter_by_third_of_the_modes": {"lowest": 0.3, "middle": 0.9, "highest": 0.2}, "part_of_mean_expansion_by_third_of_the_modes_1e-6_per_K": {"lowest": 2.1, "middle": 4.9, "highest": 0.3}, "thermal_pressure_at_300_K_MPa_per_K": 1.1, "zero_point_swelling_percent_of_volume": 0.85, "volume_at_300_K_Å3_per_atom": 13.5, "density_at_300_K_g_per_cm3": 4.06, "static_bulk_modulus_GPa": 45, "bulk_modulus_at_0_K_GPa": null, "bulk_modulus_at_300_K_GPa": null, "heat_capacity_at_constant_pressure_at_300_K_J_per_K_mol_atoms": 17.3, "specific_heat_at_300_K_J_per_g_K": 0.523, "calculated_wavevectors": [{"at": "q = (1/2, 0, 1/2)", "modes_as_cm-1_and_gruneisen_parameter": [[54, 0.9], [60, -3.4], [62, 0.1], [67, -1.3], [69, -0.6], [70, -1.9], [79, 0.3], [90, 1.1], [102, -1.3], [103, 1.5], [106, 0.2], [108, -1.5], [112, -0.1], [114, 1.6], [118, 2.4], [121, 2.2], [128, 1.3], [130, 1.2], [132, 1.4], [140, 0.1], [145, -0.8], [147, -0.4], [148, 1.5], [156, 1.2], [157, 1.8], [163, 0.6], [167, -0.4], [169, 0.1], [171, -0.59], [176, 1.68], [182, 1.39], [191, 0.01], [192, 0.87], [199, 0.48], [202, 1.87], [206, 0.85], [220, 0.16], [221, 0.38], [230, 0.32], [231, 0.08], [232, 0.42], [237, -0.48], [242, -0.34], [247, 1.09], [258, 2.26], [258, 0.7], [260, 1.05], [268, 1.89], [268, 2.68], [283, 2.28], [286, 1.61], [294, 1.13], [295, 1.33], [325, 1.6], [332, 0.72], [337, 0.78], [345, 0.93], [347, 0.95], [367, 0.57], [388, 0.51], [572, 0.11], [576, 0.14], [576, 0.15], [577, 0.21], [581, 0.16], [582, 0.15], [613, 0.3], [614, 0.33], [620, 0.26], [620, 0.36], [625, 0.34], [632, 0.34], [743, -0.19], [748, -0.18], [751, -0.15], [761, -0.11], [763, -0.1], [764, -0.11], [930, 0.27], [934, 0.3], [937, 0.28], [937, 0.29], [937, 0.27], [964, 0.24], [1151, 0.54], [1159, 0.5], [1173, 0.54], [1175, 0.51], [1188, 0.51], [1272, 0.36], [1330, 0.25], [1346, 0.23], [1351, 0.37], [1359, 0.19], [1361, 0.23], [1382, 0.23]]}]}, "structure": {"cell": {"a": 12.511, "c": 9.448}, "sites": [["Sr", "3a", 0, 0, 0], ["Sr", "18f", 0.0415, 0.4618, 0.3177], ["Zr", "3b", 0, 0, 0.5], ["B", "18f", 0.055, 0.1997, 0.2426], ["O", "18f", 0.0093, 0.7441, 0.7973], ["O", "18f", 0.0423, 0.1575, 0.3837], ["O", "18f", 0.0501, 0.8678, 0.1564]], "relaxed_in": "r²SCAN", "starting_structure": "a calculated one from the Materials Cloud three-dimensional crystals database, as copied in the data set Massive Atomic Diversity"}, "ground_state": {"method": "r²SCAN", "program": "dft", "energy_above_hull_meV_per_atom": 0, "magnetic_order": "none"}, "notes_on_the_results": {"notes": ["As a check, another set that samples the zone more coarsely (one special wavevector, in a supercell of 64 atoms) gives a mean coefficient of 7.3 × 10⁻⁶/K and a mean Grüneisen parameter of 0.52, both at 300 K. Along an axis the two sets' coefficients differ by up to 1.2 × 10⁻⁶/K. Both sets were chosen by the learned potentials PET-OMAD and PET-MAD, which give 7.9 and 3.1 × 10⁻⁶/K for the mean coefficient at 300 K, on structures that the potentials relaxed and DFT didn't.", "By 1300 K its length along an axis has changed by over 1.7%, beyond which this first-order theory isn't trusted. At face value, and if the crystal stays solid, its mean coefficient is 9.3 × 10⁻⁶/K at 1300 K, which isn't counted as a result.", "At 100 K these wavevectors give a mean coefficient of 3.2 × 10⁻⁶/K, which may be far off and isn't counted as a result, since they stand poorly for the lowest modes.", "In the coarser set of wavevectors, the Grüneisen parameters of the groups of modes differ by up to 0.02, and their mean frequencies by up to 1%.", "Modes with a negative Grüneisen parameter, which stiffen as the crystal swells, take 2.8 × 10⁻⁶/K from the mean coefficient, which is 27% of what the rest adds. In the coarser set that share is 34%. They lie at 114 cm⁻¹ on average, with 63% of their kinetic energy on Sr.", "The bulk modulus rises with the volume, where a crystal's usually falls. So only the static one is counted as a result, and the coefficients, which are divided by that at 0 K, are less sure.", "In DFT the crystal has no imaginary mode at the wavevectors that were calculated for these numbers, near the volume that zero-point motion gives it. It is stable throughout the zone in the learned potentials PET-OMAD, PET-MAD and PET-OMat, on structures that the potentials relaxed and DFT didn't.", "A separate calculation of its harmonic spectrum, by frozen waves, found no imaginary mode at its own wavevectors."]}, "run_times": {"this_property": ["The learned potential PET-OMAD, relaxation, and quasi-harmonic phonons in supercells (32-atom unit cell): 3.7 min on 16 vCPUs (AMD EPYC).", "The learned potential PET-MAD, relaxation, and quasi-harmonic phonons in supercells (32-atom unit cell): 4.9 min on 16 vCPUs (AMD EPYC).", "The learned potential PET-OMat, relaxation, and quasi-harmonic phonons in supercells (32-atom unit cell): 3.6 min on 16 vCPUs (AMD EPYC).", "r²SCAN single point, 296 runs: from 6 s (32 atoms, 4×4×4 k-mesh) to 35 s (64 atoms, 18 k-points) on 16 vCPUs (AMD EPYC), summing to 1.8 h.", "Together these used 32 vCPU-hours."]}}